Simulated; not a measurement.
{"fragment": "SiH3", "formula": "SiH3", "covered_by": "Cl*, 10 in the cell, or 8.7 a nm²", "face": "NiSi₂(111)", "about": "Part of a network of reactions for the thermal atomic layer deposition of NiSi2 on itself. The slab was cut from the crystal at rev-vdW-DF2's lattice (a = 5.437 Å), and is 10.9 Å thick, with its lowest 50% of atoms held and Si outermost. In rev-vdW-DF2 it had the lowest surface energy of 18 endings of 9 low-index faces that aren't polar, each in its smallest cell, at chemical potentials midway between those of the film's equilibria with its two neighbouring solids. In rev-vdW-DF2's tests of this slab with Cl, CO and an adatom, a finer k-mesh than the energies' moved an energy of adsorption by up to 0.02 eV (2.5%), a wider cell (where the site was the same) by 0.009 eV (1.1%), and more held layers by 0.01 eV (1.2%), where the percentages are of those energies' mean size.", "method": "Plane-wave PAW DFT in our DFT code. rev-vdW-DF2 made the structures and vibrations, from starts that learned potentials proposed, and r²SCAN+rVV10, optB88-vdW and RPBE are single points on those structures. optB88-vdW is close kin to rev-vdW-DF2, so their agreement shows little. RPBE has no dispersion, so it binds large fragments too weakly, to the slab and to each other. A star marks what is adsorbed. Energies are electronic, with no zero-point energy unless they say so. PET-MAD ran with D3 dispersion. The slab is Ni36Si72, with its lowest 54 atoms held, in a cell of 1.15 nm² by 27.5 Å, with a dipole correction. Its k-mesh is 2×2 shifted for structures and 3×3 shifted for energies, which are extrapolated from a Gaussian smearing of 0.2 eV. Each energy had a search for lower electronic states. rev-vdW-DF2's also tested for a magnet, and the other methods have spin only where it found one. In a bond or a structure the slab's atoms are marked (s) and the layer's (l), and z is from the slab's highest atom under the layer alone. Atoms count as bonded within 1.22 times the sum of their covalent radii plus 0.1 Å, and hollows of different stacking aren't told apart. Wavenumbers are with the slab held still, so by the reduced mass the stretch of a bond to one of its atoms is too low, by up to about half where that atom is much the lighter. The layer is held still too, so the stretch of a heavy atom's bond to one of its light atoms can be several times too low. The layer's copies are spectators, and whatever the equation names is added to them. Every structure has that same count, which stay whole on the slab but are arranged anew, and its energy is taken against the layer alone, as its own search arranged it, which needn't be the lowest way. What is added can squeeze the spectators into the rest of a small cell, which can cost more than on a wide face at this coverage. Only a metal atom that is added, bare or in a complex, may bond to spectators, and not if one of its ligands is their like. Any other bond to one counts as another species, and so as another step. Whether such a layer would form, or last at a process's temperature, isn't tested here.", "the_layer_alone_in_rev-vdW-DF2": {"copies_by_their_bonds": {"Cl to 1 Si": 9, "Cl to 1 Ni and 1 Si": 1}, "it_rebuilds_the_face": "It moves atoms of the slab by up to about 1.0 Å."}, "known_errors": ["Against 9 binding energies of H, O and small molecules on Ru, Rh and Ir, derived from measurements, the mean absolute error was 0.33 eV (29% of the mean size) in rev-vdW-DF2, 0.49 (43%) in r²SCAN+rVV10, 0.33 (29%) in optB88-vdW and 0.29 (25%) in RPBE. In rev-vdW-DF2, all of them were too strong. RPBE's error is mostly that of NH₃ and two alkanes, which it binds too weakly or not at all. In rev-vdW-DF2, 7 differences between them of over 0.2 eV (0.61 on average) were 25% off, and 100% had the right sign. So rev-vdW-DF2 missed our pass mark (0.2 eV and 25%, with differences under 50% off and 85% right in sign). Trends between faces are barely tested. No measured case had a halogen, a precursor or a large ligand, or was on Mo or a compound.", "That check is of clean faces. Among spectators only two values were checked, water's binding among O on Ru and CO's barrier to burning among O on Rh (with 0.44 of a layer, against the measured 0.5), and the mean absolute error was 0.18 eV (20% of the mean size) in rev-vdW-DF2, 0.33 (37%) in r²SCAN+rVV10, 0.18 (21%) in optB88-vdW and 0.27 (30%) in RPBE. These are too few for a pass.", "A lower arrangement may exist. A fragment that is no step's reactant has seldom had such a start.", "Of 161 random states and tops on covered faces, a search twice as long from another seed found one lower by over 0.1 eV for 29 (18%), by 1.12 eV at most, and only a higher one for 25. It found one for 1 of the 2 that had none.", "In 14 random cases with no spin in the narrower cells, VASP's r²SCAN+rVV10 gave the saddles' heights over their two ends within 0.008 eV of this program's on average (1.0% of their mean size), and 0.04 eV at worst."], "search": "The learned potential PET-MAD relaxed 121 starts, and then 64 changes to the lowest. Some were set aside, as a spectator rose out of contact with the slab (26 starts); one of the slab's atoms left its site (3 starts); it bonded to a spectator (1 start). Another learned potential relaxed the lowest again. DFT relaxed 3 of the proposed structures.", "reaction": "SiH4(g) → SiH3* + 0.5 H2(g)", "its_energy_eV": {"covered": {"rev-vdW-DF2": 0.54, "r²SCAN+rVV10": 0.57, "optB88-vdW": 0.53, "RPBE": 1.61, "range": "1.08 eV, 133% of their mean size (0.04 eV without RPBE)", "signs": "agree"}, "clean": {"rev-vdW-DF2": -0.65, "r²SCAN+rVV10": -0.75, "optB88-vdW": -0.67, "RPBE": -0.29}}, "rise_from_the_clean_face_eV": {"rev-vdW-DF2": 1.19, "r²SCAN+rVV10": 1.33, "optB88-vdW": 1.19, "RPBE": 1.9, "range": "0.71 eV, 51% of their mean size (0.14 eV without RPBE)", "signs": "agree"}, "in_rev-vdW-DF2": {"bonded": "Si to 1 Si", "bonded_on_the_clean_face": "Si to 1 Si", "bonds_to_the_slab_Å": {"Si1–Si(s)": [2.38]}, "own_bonds_Å": {"Si1–H2": 1.49, "Si1–H3": 1.49, "Si1–H4": 1.49}, "bader_charge_e": 0.28, "bader_charges_e": {"Si1": 2.16, "H2": -0.63, "H3": -0.62, "H4": -0.62}, "work_function_eV": {"the_layer_alone": 5.73, "with_it": 5.48}, "wavenumbers_cm-1": "106 126 168 265 475 478 791 895 901 2176 2203 2212", "to_the_nearest_spectators_Å": ["H4–Cl(l) 2.75", "H2–Cl(l) 2.82", "H3–Cl(l) 2.86"], "structure_Å": "Si1 0.00 0.00 1.77; H2 0.68 1.24 2.23; H3 0.71 -1.22 2.24; H4 -1.42 -0.01 2.20; Si(s) 0.01 -0.02 -0.61; Cl(l) -4.02 -0.38 1.39; Cl(l) 2.37 3.35 1.43; Cl(l) 2.43 -3.35 1.42"}, "doubts": ["Some of these results are doubtful; see the notes after them."], "notes_on_the_results": {"doubts": ["SiH3*, with the layer, moves an atom of the slab by about 1.05 Å, so it doesn't simply lie on the face as that was cut.", "In rev-vdW-DF2 1 of 3 starts of SiH3* didn't stay as they were. The lowest of those moved an atom of the surface by 2.0 Å, 0.12 eV above the given state."]}, "run_times": ["a search for a fragment's layers with the learned potential PET-MAD (126 atoms): 3,204 s on 16 vCPUs (AMD EPYC).", "anneals by molecular dynamics, and relaxations with a learned potential, and not DFT (118 atoms): 46 s on one shared H100.", "relaxations with a learned potential, and not DFT, 2 runs (118 to 122 atoms): 1 s each on one shared H100.", "rev-vdW-DF2 relaxation of a slab in our DFT code, 6 runs (118 to 122 atoms): 65 to 117 s each on 16 vCPUs (AMD EPYC).", "rev-vdW-DF2 single point on a slab in our DFT code, with a search for lower electronic states, 3 runs (118 to 122 atoms): 37 to 426 s each on 16 vCPUs (AMD EPYC, Intel Xeon).", "a search for a fragment's poses with the learned potential PET-MAD (112 atoms): 227 s on 16 vCPUs (AMD EPYC).", "a search for a fragment's poses among spectators with the learned potential PET-MAD (122 atoms): 1,017 s on 16 vCPUs (Intel Xeon).", "r²SCAN+rVV10 single point on a slab in our DFT code, with a search for lower electronic states, 2 runs (118 to 122 atoms): 282 to 577 s each on 16 vCPUs (AMD EPYC, Intel Xeon).", "optB88-vdW single point on a slab in our DFT code, with a search for lower electronic states, 2 runs (118 to 122 atoms): 81 to 92 s each on 16 vCPUs (AMD EPYC, Intel Xeon).", "RPBE single point on a slab in our DFT code, with a search for lower electronic states, 2 runs (118 to 122 atoms): 64 to 75 s each on 16 vCPUs (AMD EPYC).", "rev-vdW-DF2 force constants of an adsorbate by finite differences in our DFT code (122 atoms): 420 s on 16 vCPUs (AMD EPYC)."]}